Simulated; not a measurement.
{"formula": "MoO2", "space_group": "Pnma", "property": "plasma frequency and Fermi velocity", "method": {"name": "r²SCAN+U (U = 2.7 eV on Mo)", "program": "The DFT code and BoltzTraP2 26.3.1", "known_error": "In our tests on 28 metals, its plasma frequencies missed the measured ones by 13% in the median and were mostly too high, most of all in the magnets Fe and FeSn, at 1.7 and 2.6 times the measured."}, "notes": ["BoltzTraP2 interpolated the bands from 1512 irreducible k-points. The sums over the Fermi surface are at 300 K, without spin–orbit coupling. The plasma frequency is Drude's, unscreened. All electrons are taken to have one mean free path λ, which isn't calculated. Correlations that make electrons heavier are left out.", "These figures depend on the U, and this method can leave a real Mott insulator metallic.", "These are the figures of the magnetic order that is given, and can change much with that order.", "The remaining notes are on the crystal's structure and ground state.", "r²SCAN+U can choose the wrong magnetic order, or give one to a crystal that really has none."], "caution": "Some of these results are doubtful; see the notes after them.", "values": {"plasma_frequency_eV": 0.53, "rms_fermi_velocity_1e5_m_per_s": 1.62, "resistivity_times_mean_free_path_1e-16_ohm_m2": 325, "lowest_plasma_frequency_eV": 0.42, "highest_plasma_frequency_eV": 0.7, "resistivity_times_mean_free_path_along_best_axis_1e-16_ohm_m2": 222, "resistivity_times_mean_free_path_along_worst_axis_1e-16_ohm_m2": 438, "spin_polarisation_of_current_percent": 100}, "structure": {"cell": {"a": 10.404, "b": 8.872, "c": 4.645}, "sites": [["Mo", "4c", 0.092, 0.25, 0.0124], ["Mo", "8d", 0.1373, 0.5741, 0.4937], ["O", "4c", 0.2688, 0.25, 0.1882], ["O", "4c", 0.4416, 0.25, 0.7582], ["O", "8d", 0.0298, 0.0893, 0.2817], ["O", "8d", 0.1944, 0.0769, 0.7874]], "relaxed_in": "r²SCAN+U (U = 2.7 eV on Mo)", "starting_structure": "a calculated one from the Materials Cloud three-dimensional crystals database, as copied in the data set Massive Atomic Diversity"}, "ground_state": {"method": "r²SCAN+U", "program": "dft", "energy_above_hull_meV_per_atom": 83, "magnetic_order": "ferromagnetic"}, "notes_on_the_results": {"notes": ["The plasma frequency is 0.70 eV along c, 0.42 along b and 0.42 along a, with a root mean square of 0.53.", "The resistivity times λ is 222 × 10⁻¹⁶ Ω m² along c, 410 along a and 438 along b, with a harmonic mean of 325.", "The mean plasma frequency is 0.53 eV for the majority spin and 0.00 eV for the minority spin, which add in squares. In these sums the two spins have 0.05 and 0.00 states per eV and atom. With one relaxation time, the current's spin polarisation is 100%, in favour of the majority spin.", "In this method it has few carriers, whose number rests on a slight overlap of the bands, so these figures are only rough.", "The remaining notes are on the crystal's structure and ground state.", "The crystal's relaxation moved far from the starting structure.", "The crystal lies 83 meV per atom above another structure of this formula, one from the Materials Project in space group P4_2/mnm.", "A U works against bonds between atoms of Mo or W, and favours moments in their place. In this crystal, atoms of Mo or W have moments, and their polyhedra share edges or faces. Not all such neighbours really bond. But if these do, their moments, their couplings and the gap may be false, and a form with shorter bonds may be more stable. An oxide may also seem much more stable than it is: of 36 with such moments, the U lowered the energy above the hull in 28, and by over 100 meV per atom in 11.", "The crystal comes out as a metal with its U, which suits insulators: a U favours moments, and an order of charges or orbitals that would open a gap can be missed."]}, "run_times": {"this_property": ["r²SCAN+U single point with band energies, 14 runs (36 atoms, 216 k-points, spin-polarised): from 70 s (bands at 40 k-points) to 7.2 min (bands at 302 k-points) on 16 vCPUs (Intel Xeon), summing to 56 min.", "BoltzTraP2, band interpolation and Boltzmann transport, 5 runs (36 atoms, 10 bands): from 3 s (40 irreducible k-points) to 17 s (1,512 irreducible k-points) on 4 vCPUs (AMD EPYC), summing to 32 s.", "Together these used 15 vCPU-hours."]}}